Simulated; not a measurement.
{"series": "on bare Al(111): W(CO)₆ loses one CO after another, the first as it arrives from the gas", "what_changes": "the number of ligands already lost", "about": "These values are gathered from the members' own records, and the series may have further members that aren't given here. A pair of members is compared in the methods that have both. The methods disagree on it if two put it in opposite orders, each by more than any stated margin, and it's otherwise too close to tell if one is within that margin. Signs are counted likewise. A percentage is null where the mean size is within the margin. Agreement between methods doesn't show that they're right.", "quantities": [{"quantity": "the barrier from the lowest earlier minimum on the surface to the saddle, in eV", "methods_and_checks": [{"for": ["0"], "about": "Plane-wave PAW DFT on slabs in the DFT code, with no zero-point terms. A learned potential proposed the structures, r²SCAN+rVV10 converged them, and any other method is a single point on those. This sort of step missed our check against measurements. Against 10 barriers from the gas to the dissociation of H₂, CH₄ and NH₃ on elemental metals, derived from experiments, r²SCAN+rVV10 was off by 0.34 eV on average (55% of their mean size), and too low in 9. Of 24 differences over 0.3 eV between those cases, r²SCAN+rVV10 had the right sign in 24, and was off by 0.26 eV (35%) on average. Most of the references are for a rigid face, where ours relaxes. That of H₂ on Ru is on the way in from the gas, where ours is a later saddle. No precursor was checked. RPBE has no dispersion term, so can put a state that dispersion binds, as it does a large adsorbed molecule, far too high. The methods' agreement is therefore also counted without it."}, {"for": ["1"], "about": "Plane-wave PAW DFT on slabs in the DFT code, with no zero-point terms. A learned potential proposed the structures, r²SCAN+rVV10 converged them, and any other method is a single point on those. This sort of step hasn't been checked against measurements. Where 17 of our saddles' energies from the gas were set against experiments, mostly for small molecules on silicon and metals, r²SCAN+rVV10 was off by 0.38 eV on average (70% of their mean size), and too low in 16. On the same structures the error was 0.30 eV (55%) in rev-vdW-DF2, 0.28 eV (51%) in RPBE. RPBE has no dispersion term, so can put a state that dispersion binds, as it does a large adsorbed molecule, far too high. The methods' agreement is therefore also counted without it."}], "members": [{"member": "0", "r²SCAN+rVV10": 0.22, "rev-vdW-DF2": 0.21, "RPBE": 1.34}, {"member": "1", "r²SCAN+rVV10": 0.57, "rev-vdW-DF2": 0.56, "RPBE": 0.69}], "agreement": {"margin": 0.03, "all methods but RPBE": {"on_each_member's_sign": {"agree": 2, "disagree": 0}, "on_each_pair's_order": {"agree": 1, "disagree": 0}}, "all methods": {"on_each_member's_sign": {"agree": 2, "disagree": 0}, "on_each_pair's_order": {"agree": 0, "disagree": 1}}, "rev-vdW-DF2 against r²SCAN+rVV10": {"on_each_member's_sign": {"agree": 2, "disagree": 0}, "on_each_pair's_order": {"agree": 1, "disagree": 0}, "mean_difference": -0.01, "mean_absolute_difference_as_percent_of_the_mean_size": 2.5, "mean_absolute_difference_in_changes_between_members_as_percent_of_their_mean_size": 0.0}, "RPBE against r²SCAN+rVV10": {"on_each_member's_sign": {"agree": 2, "disagree": 0}, "on_each_pair's_order": {"agree": 0, "disagree": 1}, "mean_difference": 0.62, "mean_absolute_difference_as_percent_of_the_mean_size": 157.0, "mean_absolute_difference_in_changes_between_members_as_percent_of_their_mean_size": 285.7}}}, {"quantity": "the largest rise on the whole way from the reactants to the products, any desorption included, in eV", "methods_and_checks": [{"for": ["0"], "about": "Plane-wave PAW DFT on slabs in the DFT code, with no zero-point terms. A learned potential proposed the structures, r²SCAN+rVV10 converged them, and any other method is a single point on those. This sort of step missed our check against measurements. Against 10 barriers from the gas to the dissociation of H₂, CH₄ and NH₃ on elemental metals, derived from experiments, r²SCAN+rVV10 was off by 0.34 eV on average (55% of their mean size), and too low in 9. Of 24 differences over 0.3 eV between those cases, r²SCAN+rVV10 had the right sign in 24, and was off by 0.26 eV (35%) on average. Most of the references are for a rigid face, where ours relaxes. That of H₂ on Ru is on the way in from the gas, where ours is a later saddle. No precursor was checked. RPBE has no dispersion term, so can put a state that dispersion binds, as it does a large adsorbed molecule, far too high. The methods' agreement is therefore also counted without it."}, {"for": ["1"], "about": "Plane-wave PAW DFT on slabs in the DFT code, with no zero-point terms. A learned potential proposed the structures, r²SCAN+rVV10 converged them, and any other method is a single point on those. This sort of step hasn't been checked against measurements. Where 17 of our saddles' energies from the gas were set against experiments, mostly for small molecules on silicon and metals, r²SCAN+rVV10 was off by 0.38 eV on average (70% of their mean size), and too low in 16. On the same structures the error was 0.30 eV (55%) in rev-vdW-DF2, 0.28 eV (51%) in RPBE. RPBE has no dispersion term, so can put a state that dispersion binds, as it does a large adsorbed molecule, far too high. The methods' agreement is therefore also counted without it."}], "members": [{"member": "0", "r²SCAN+rVV10": 0.22, "rev-vdW-DF2": 0.21, "RPBE": 1.53}, {"member": "1", "r²SCAN+rVV10": 0.57, "rev-vdW-DF2": 0.56, "RPBE": 0.69}], "agreement": {"margin": 0.03, "all methods but RPBE": {"on_each_member's_sign": {"agree": 2, "disagree": 0}, "on_each_pair's_order": {"agree": 1, "disagree": 0}}, "all methods": {"on_each_member's_sign": {"agree": 2, "disagree": 0}, "on_each_pair's_order": {"agree": 0, "disagree": 1}}, "rev-vdW-DF2 against r²SCAN+rVV10": {"on_each_member's_sign": {"agree": 2, "disagree": 0}, "on_each_pair's_order": {"agree": 1, "disagree": 0}, "mean_difference": -0.01, "mean_absolute_difference_as_percent_of_the_mean_size": 2.5, "mean_absolute_difference_in_changes_between_members_as_percent_of_their_mean_size": 0.0}, "RPBE against r²SCAN+rVV10": {"on_each_member's_sign": {"agree": 2, "disagree": 0}, "on_each_pair's_order": {"agree": 0, "disagree": 1}, "mean_difference": 0.715, "mean_absolute_difference_as_percent_of_the_mean_size": 181.0, "mean_absolute_difference_in_changes_between_members_as_percent_of_their_mean_size": 340.0}}}, {"quantity": "the reaction energy, in eV", "methods_and_checks": [{"for": ["0"], "about": "Plane-wave PAW DFT on slabs in the DFT code, with no zero-point terms. A learned potential proposed the structures, r²SCAN+rVV10 converged them, and any other method is a single point on those. This sort of step missed our check against measurements. Against 10 barriers from the gas to the dissociation of H₂, CH₄ and NH₃ on elemental metals, derived from experiments, r²SCAN+rVV10 was off by 0.34 eV on average (55% of their mean size), and too low in 9. Of 24 differences over 0.3 eV between those cases, r²SCAN+rVV10 had the right sign in 24, and was off by 0.26 eV (35%) on average. Most of the references are for a rigid face, where ours relaxes. That of H₂ on Ru is on the way in from the gas, where ours is a later saddle. No precursor was checked. RPBE has no dispersion term, so can put a state that dispersion binds, as it does a large adsorbed molecule, far too high. The methods' agreement is therefore also counted without it."}, {"for": ["1"], "about": "Plane-wave PAW DFT on slabs in the DFT code, with no zero-point terms. A learned potential proposed the structures, r²SCAN+rVV10 converged them, and any other method is a single point on those. This sort of step hasn't been checked against measurements. Where 17 of our saddles' energies from the gas were set against experiments, mostly for small molecules on silicon and metals, r²SCAN+rVV10 was off by 0.38 eV on average (70% of their mean size), and too low in 16. On the same structures the error was 0.30 eV (55%) in rev-vdW-DF2, 0.28 eV (51%) in RPBE. RPBE has no dispersion term, so can put a state that dispersion binds, as it does a large adsorbed molecule, far too high. The methods' agreement is therefore also counted without it."}], "members": [{"member": "0", "r²SCAN+rVV10": -0.62, "rev-vdW-DF2": -0.6, "RPBE": 0.66}, {"member": "1", "r²SCAN+rVV10": 0.38, "rev-vdW-DF2": 0.42, "RPBE": 0.51}], "agreement": {"margin": 0.03, "all methods but RPBE": {"on_each_member's_sign": {"agree": 2, "disagree": 0}, "on_each_pair's_order": {"agree": 1, "disagree": 0}}, "all methods": {"on_each_member's_sign": {"agree": 1, "disagree": 1}, "on_each_pair's_order": {"agree": 0, "disagree": 1}}, "rev-vdW-DF2 against r²SCAN+rVV10": {"on_each_member's_sign": {"agree": 2, "disagree": 0}, "on_each_pair's_order": {"agree": 1, "disagree": 0}, "mean_difference": 0.03, "mean_absolute_difference_as_percent_of_the_mean_size": 6.0, "mean_absolute_difference_in_changes_between_members_as_percent_of_their_mean_size": 2.0}, "RPBE against r²SCAN+rVV10": {"on_each_member's_sign": {"agree": 1, "disagree": 1}, "on_each_pair's_order": {"agree": 0, "disagree": 1}, "mean_difference": 0.705, "mean_absolute_difference_as_percent_of_the_mean_size": 141.0, "mean_absolute_difference_in_changes_between_members_as_percent_of_their_mean_size": 115.0}}}]}